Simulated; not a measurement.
{"formula": "Ce3MgAlS7", "space_group": "P6_3", "property": "lattice thermal conductivity", "of": {"temperature_K": 300}, "method": {"name": "the phonons' Boltzmann equation with three-phonon, four-phonon and isotope scattering but none by spins, and wave-like tunnelling between branches, on forces from r²SCAN", "program": "The DFT code, phono3py 4.13 and FourPhonon 1.3, with our own scripts for the force constants", "known_error": "In our test of r²SCAN near 300 K on 44 crystals that are bonded in three dimensions, it lay typically 13% above single crystals' measured values and 50% above polycrystals', and one in ten was off by a factor of 2. None of those was a metal or a magnet, or held hydrogen."}, "notes": ["The crystal is taken as perfectly ordered, and any mixing of its elements on one kind of site, as in a solid solution, would usually lower the conductivity, and greatly if their masses differ widely.", "The conductivity is a mean over directions, for the perfect lattice as it is at 0 K, whether or not that survives to this temperature.", "The force constants were fitted to the forces in 58 randomly displaced supercells, with Born charges found by perturbation theory with PBEsol+U, on the crystal as relaxed in that, with a U of 4 eV on Ce.", "The forces are those of the ferromagnetic state that was calculated, at 0 K. Heat that the spins carry is left out, and so is their scattering of phonons. That scattering would lower the lattice's part, above all where the spins are disordered. In our test at 300 K, MnF₂, MnO and MnTe, and NiO and Fe₂O₃ with a U, came out at 0.7 to 1.4 times their measured conductivities, but Cr₂O₃ at 3.4 times.", "The strongest bonds set the cubic forces' share, which says little of a loosely held atom.", "The carriers' medians are weighted by the heat that each mode carries, and that of the free path needn't be the product of the other two. These medians follow whichever modes still carry the heat, so more scattering can raise them.", "Branches are counted from the lowest at each wavevector.", "The phonons' mesh has 225 wavevectors, and a listed mode's share of the heat is that of all its equivalent wavevectors together. The modes nearest Γ also stand for the longer waves that the mesh misses, so their shares, and those of the lowest frequencies, depend on the mesh.", "Tunnelling between branches is in the conductivity, and is left out of the shares of the heat and of the medians.", "An element's sites are numbered in the order in which the structure lists them.", "The heat capacity and the diffusivity too are the vibrations' alone.", "Wavevectors q are in the reciprocal axes of the conventional cell.", "The remaining notes are on the crystal's structure and ground state.", "r²SCAN leaves the 4f electron of trivalent Ce at the Fermi level, which can make an insulator a metal. A partly filled 4f shell has several states in r²SCAN, and a calculation can end in one that is up to 0.1 eV per atom above the lowest.", "r²SCAN can choose the wrong magnetic order, or give one to a crystal that really has none."], "caution": "Some of these results are doubtful; see the notes after them.", "values": {"conductivity_W_per_m_K": 1.9, "conductivity_by_axis_W_per_m_K": {"a": 1.6, "b": 1.6, "c": 2.6}, "isotopically_pure_conductivity_W_per_m_K": 1.9, "conductivity_in_100_nm_grains_W_per_m_K": 1.3, "conductivity_by_axis_within_one_100_nm_grain_W_per_m_K": {"a": 1.1, "b": 1.1, "c": 1.8}, "frequency_below_which_heat_is_carried_in_100_nm_grains_cm-1": {"50%": 47, "90%": 166}, "percent_of_heat_by_the_lowest_three_branches_in_100_nm_grains": 64, "lattice_thermal_diffusivity_mm2_per_s": 1.1, "isochoric_heat_capacity_MJ_per_m3_K": 1.66, "heat_carriers": {"median_free_path_nm": 45, "median_speed_km_per_s": 2.4, "median_lifetime_ps": 15, "percent_of_heat_capacity_that_carries_half_the_heat": 0.42}, "frequency_below_which_heat_is_carried_cm-1": {"50%": 37, "90%": 122}, "percent_of_heat_by_frequency_cm-1": {"0 to 40": 60, "40 to 60": 18, "60 to 80": 7, "80 to 100": 2, "100 to 120": 3, "120 to 140": 2, "140 to 160": 1, "160 to 180": 2, "180 to 200": 1, "over 200": 5}, "percent_of_heat_by_branch": {"1": 28, "2": 24, "3": 24, "4": 2, "5": 2, "6": 2, "7 to 72": 18}, "modes_that_carry_the_most_heat": [{"branch": 1, "at": "q = (1/5, 0, 1/9)", "equivalent_wavevectors": 12, "frequency_cm-1": 23, "speed_km_per_s": 2.3, "lifetime_ps": 37, "percent_of_heat": 7.5}, {"branch": 3, "at": "q = (1/5, 0, 1/9)", "equivalent_wavevectors": 12, "frequency_cm-1": 47, "speed_km_per_s": 4.0, "lifetime_ps": 12, "percent_of_heat": 7.2}, {"branch": 3, "at": "q = (1/5, 0, 0)", "equivalent_wavevectors": 6, "frequency_cm-1": 37, "speed_km_per_s": 4.2, "lifetime_ps": 17, "percent_of_heat": 7.1}, {"branch": 3, "at": "q = (0, 0, 1/9)", "equivalent_wavevectors": 2, "frequency_cm-1": 27, "speed_km_per_s": 4.3, "lifetime_ps": 58, "percent_of_heat": 7.0}, {"branch": 2, "at": "q = (1/5, 0, 0)", "equivalent_wavevectors": 6, "frequency_cm-1": 23, "speed_km_per_s": 2.8, "lifetime_ps": 34, "percent_of_heat": 6.3}, {"branch": 1, "at": "q = (1/5, 0, 0)", "equivalent_wavevectors": 6, "frequency_cm-1": 22, "speed_km_per_s": 2.8, "lifetime_ps": 35, "percent_of_heat": 6.2}, {"branch": 2, "at": "q = (1/5, 0, 1/9)", "equivalent_wavevectors": 12, "frequency_cm-1": 28, "speed_km_per_s": 2.6, "lifetime_ps": 21, "percent_of_heat": 5.5}, {"branch": 1, "at": "q = (1/5, 0, 2/9)", "equivalent_wavevectors": 12, "frequency_cm-1": 35, "speed_km_per_s": 2.4, "lifetime_ps": 18, "percent_of_heat": 3.1}], "heat_capacity_weighted_anharmonic_linewidth_percent_of_frequency": 2.1, "cubic_forces_at_classical_thermal_displacements_percent_of_harmonic": 18, "four_phonon_percent_of_heat_carrying_phonons_scattering": 4, "tunnelling_percent_of_conductivity": 13}, "structure": {"cell": {"a": 10.133, "c": 6.116}, "sites": [["Ce", "6c", 0.1421, 0.3767, 0], ["Mg", "2a", 0, 0, 0.2965], ["Al", "2b", "1/3", "2/3", 0.42], ["S", "2b", "1/3", "2/3", 0.7839], ["S", "6c", 0.0918, 0.2361, 0.5537], ["S", "6c", 0.1008, 0.5809, 0.2723]], "relaxed_in": "r²SCAN", "starting_structure": "a calculated one from the Materials Project"}, "ground_state": {"method": "r²SCAN", "program": "dft", "energy_above_hull_meV_per_atom": 0, "magnetic_order": "ferromagnetic", "kind_of_order_is_decided_in_this_method": false}, "notes_on_the_results": {"notes": ["The conductivity would be 4% higher without four-phonon scattering, and unchanged in the relaxation-time approximation.", "Our own correction for the longest sound waves, which phono3py's mesh samples poorly, gives 17% of the conductivity.", "The grains' walls are taken to scatter every phonon. The conductivity in grains includes 0.25 W/(m K) of tunnelling, which was calculated again with the walls' scattering added to the modes' widths. The values by axis within one grain include tunnelling.", "Tunnelling isn't calculated again for the mean values without four-phonon scattering and with one isotope of each element, but is held at 0.25 W/(m K).", "By the fitted force constants, the lowest optical mode at Γ is 51 cm⁻¹, moving the atoms mostly perpendicular to c, with 85% of its kinetic energy on Ce and 14% on S; and the lowest mode of the waves that double the cell, at M, is 43 cm⁻¹, moving the atoms mostly perpendicular to c, with 78% of its kinetic energy on Ce and 19% on S (10% on S3). A mode can be low because its atoms are heavy, so these shares needn't show which atom is held most loosely.", "The fitted force constants give no imaginary phonon.", "Its stability wasn't tested further by a spectrum from frozen waves.", "The remaining notes are on the crystal's structure and ground state.", "The magnetic order is undecided, since the runs disagree on how the lowest states rank.", "Beside the open 4f shell of trivalent Ce, the gap in r²SCAN usually opens at the 4f levels, and one of this size was typically a third of HSE06's in our tests."]}, "run_times": {"this_property": ["Drawing of randomly displaced supercells: 2 s on 4 vCPUs (AMD EPYC).", "r²SCAN single point, 62 runs (spin-polarised): from 1.9 min (72 atoms, 3 k-points) to 26 min (120 atoms, 12 k-points) on 16 vCPUs, summing to 6.0 h.", "PBEsol+U single point, with its SCF unconverged (24 atoms, 36 k-points, spin-polarised): 14 min on 4 vCPUs (AMD EPYC).", "PBEsol+U single point, 2 runs (24 atoms, spin-polarised): 1.7 min (96 k-points) and 7.8 min (36 k-points) on 16 vCPUs (AMD EPYC).", "PBEsol+U single point, 3 runs (24 atoms, spin-polarised): from 34 s (12 k-points, light settings) to 1.7 min (36 k-points) on 4 vCPUs (AMD EPYC), summing to 2.9 min.", "PBEsol+U search for the lowest filling of the orbitals, 2 runs (24 atoms, 12 k-points, spin-polarised, light settings): 2.5 to 6.9 min each on 4 vCPUs (AMD EPYC).", "PBEsol+U relaxation (24 atoms, 36 k-points, spin-polarised, 7 steps): 4.3 min on 16 vCPUs (AMD EPYC).", "PBEsol+U single point with band energies, 2 runs (24 atoms, 96 k-points, spin-polarised): 69 s (bands at 36 k-points) and 71 s (bands at 18 k-points) on 16 vCPUs (AMD EPYC).", "PBEsol+U DFPT permittivity and Born charges with their ground state (24 atoms, 45 k-points, 96-point k-mesh for the field's response in a reduced basis, spin-polarised): 8.3 min on 16 vCPUs (AMD EPYC).", "phono3py and FourPhonon, phonon Boltzmann transport with three-phonon scattering and randomly sampled four-phonon processes, after a fit of force constants to given forces (24 atoms, 225 three-phonon q-points): 3.2 min on 16 vCPUs (Intel Xeon).", "Together these used 105 vCPU-hours."]}}